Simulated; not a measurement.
{"formula": "BaO", "space_group": "Fm-3m", "property": "relaxed structure and ground state", "method": {"name": "r²SCAN0", "program": "dft", "in_general": "The crystal is relaxed with density functional theory in a plane-wave PAW code, using r²SCAN0, a hybrid of r²SCAN with a quarter of exact exchange, with spin. DFT starts from a learned potential's guess (PET-MAD or PET-OMat) where that lies near the starting structure, and from the starting structure too where the guess goes far. A few collinear magnetic orders are tried wherever a moment survives, and the relaxation keeps the starting symmetry unless such an order lowers it. All this is at 0 K, for perfectly ordered crystals, without zero-point energy, spin–orbit coupling, a Hubbard U or long-range dispersion forces. Here r²SCAN relaxes each crystal first and searches its magnetic orders. r²SCAN0 then relaxes it again on a coarser k-mesh, and its energy is corrected to the usual mesh by the change that r²SCAN shows between the two. In HSE06, where we tested it, that leaves an error of about 2 meV per atom in an insulator, and up to 20 in a metal. Where both functionals give a crystal no moments and a gap of over 0.15 eV, and r²SCAN shows that the coarser mesh displaces its structure, that is corrected in the same way."}, "structure": {"cell": {"a": 5.521}, "sites": [["Ba", "4a", 0, 0, 0], ["O", "4b", 0.5, 0.5, 0.5]], "relaxed_in": "r²SCAN0", "starting_structure": "a measured one from the Crystallography Open Database", "before_relaxation": {"space_group": "Fm-3m", "cell": {"a": 5.523}, "sites": [["Ba", "4a", 0, 0, 0], ["O", "4b", 0.5, 0.5, 0.5]]}}, "values": {"volume_Å3_per_atom": 21.04, "density_g_per_cm3": 6.05, "formation_energy_eV_per_atom": -2.753, "band_gap_eV": 4.23, "least_direct_gap_eV": 4.23, "magnetic_order": "none"}, "measured": ["Measured at an unlisted temperature: a = 5.523 Å (Wyckoff, Crystal Structures, volume 1, 1963; COD 9008599). That cell is probably in the old kX units, and so may be 0.2% too short. The relaxed volume is 0.1% smaller."], "notes_on_the_results": {"notes": ["Relaxed BaO: space group Fm-3m, 2 atoms in the primitive cell, 21.04 Å³ per atom, 6.05 g/cm³", "Neighbours: Ba has 6 O at 2.76 Å [BaO₆ octahedron]. O has 6 Ba at 2.76 Å. The shortest Ba–Ba distance is 3.90 Å.", "Formation energy: −2.753 eV per atom, from bcc Ba (space group Im-3m) and O₂ molecules.", "Magnetism: no moments.", "r²SCAN had relaxed the crystal to 21.30 Å³ per atom.", "Band gap (r²SCAN0): 4.23 eV, direct, at X. On this structure r²SCAN's gap is 2.33 eV, and direct."]}, "run_times": {"this_calculation": ["The learned potential PET-MAD, first guess at the structure, which DFT may not use (2 atoms): 9 s on 4 vCPUs (AMD EPYC).", "r²SCAN single point, 4 runs (2 atoms): from 1 s (1,024 k-points) to 4 s (6×6×6 k-mesh, spin-polarised) on 4 vCPUs, summing to 9 s.", "r²SCAN relaxation (2 atoms, 6×6×6 k-mesh, 4 steps): 2 s on 4 vCPUs (Intel Xeon 6975P-C).", "r²SCAN0 relaxation (2 atoms, 5×5×5 k-mesh, 4 steps): 10 s on 16 vCPUs (Intel Xeon).", "r²SCAN single point with band energies, 3 runs (2 atoms, 6×6×6 k-mesh): from 1 s (bands at 68 k-points) to 1 s (bands at 6 k-points) on 4 vCPUs (Intel Xeon), summing to 3 s.", "r²SCAN0 single point (2 atoms, 6×6×6 k-mesh): 4 s on 16 vCPUs (Intel Xeon).", "Together these used 5.3 vCPU-minutes."]}}